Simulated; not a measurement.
{"formula": "Ta4AlC3", "space_group": "P6_3/mmc", "property": "optical response and colour of a metal", "method": {"name": "r²SCAN", "program": "dft", "known_error": "In our tests on 21 metals, its reflectance near 633 nm missed the measured one by 4 percentage points in the median, but by 19 to 28 in copper, TiN and AuAl₂, and in an earlier test by 38 in VN."}, "notes": ["The spectrum is that of independent particles, without local fields or spin–orbit coupling. The free electrons' damping isn't calculated, but taken as 0.1 eV. The transitions between bands are smeared by 0.1 eV, and their lifetimes, which would smooth peaks and dips, are left out.", "A reflectance is a flat surface's at normal incidence, and the colour is that of its mirror reflection in daylight. They and ε are means over polarisations. The film is free-standing and has that mean ε, and the sunlight is AM1.5G. The sphere is far smaller than the wavelength, and a value for a range is a mean over photon energy. The dip is the lowest clear local minimum from 390 to 750 nm, and its place is only rough.", "The lowest plasmon is taken as the first energy at which ε₁ rises through zero with an ε₂ under 2, or under 5 if that zero is sharp. The strongest peak of energy loss can lie far higher. Over 8 eV ε₁ often grazes zero, so the plasmon can be many eV wide, and another zero could have counted. Its energy hasn't been tested against measurement.", "The remaining notes are on the crystal's structure and ground state.", "A crystal with this formula and space group has been made, but this one began from another, predicted structure, and needn't have the same arrangement of atoms."], "values": {"unscreened_plasma_energy_of_free_electrons_eV": 3.59, "least_unscreened_plasma_energy_over_polarisations_eV": 2.22, "polarisation_of_plasmon_and_onset": "across c", "lowest_plasmon_eV": 22.94, "interband_onset_eV": null, "reflectance_percent": {"450 nm": 42, "550 nm": 47, "633 nm": 56, "650 nm": 57}, "permittivity_at_633_nm": {"ε1": -2.0, "ε2": 19}, "dip_in_reflectance": {"wavelength_nm": 410, "reflectance_percent": 41}, "interband_ε2": {"0.5 eV": 58, "0.75 eV": 68, "1 eV": 34, "1.25 eV": 28, "1.5 eV": 26, "2 eV": 17, "3 eV": 13, "5 eV": 10}, "plasmonic_quality_−ε1/ε2_at_633_nm": 0.11, "colour_CIELAB": {"L*": 75, "a*": 5, "b*": 7, "C*": 8}, "sunlight_absorbed_by_an_opaque_piece_percent": 44, "daylight_through_a_10_nm_film_percent": 29, "width_of_hyperbolic_range_eV": 0.03, "absorption_of_a_small_sphere_in_water_um2_per_um3": {"400 to 700 nm": 15, "700 to 1350 nm": 4.8}, "mean_interband_ε2_from_800_to_2500_nm": 42}, "structure": {"cell": {"a": 3.089, "c": 24.616}, "sites": [["Ta", "4f", "1/3", "2/3", 0.0547], ["Ta", "4f", "1/3", "2/3", 0.6593], ["Al", "2c", "1/3", "2/3", 0.25], ["C", "2a", 0, 0, 0], ["C", "4e", 0, 0, 0.1104]], "relaxed_in": "r²SCAN", "starting_structure": "a calculated one from the Open Quantum Materials Database"}, "ground_state": {"method": "r²SCAN", "program": "dft", "energy_above_hull_meV_per_atom": 76, "magnetic_order": "none"}, "notes_on_the_results": {"notes": ["The free electrons' plasma energy is 3.59 eV (4.1 across c and 2.2 along c). The plasmon is given for light polarised across c, where the crystal conducts best. That polarisation's ε₁ first rises through zero at 1.03 eV, but with an ε₂ of 24 that is too damped to count as a plasmon. The lowest zero that is sharp, or has little loss, is the plasmon at 22.94 eV.", "Up to 8 eV, the mean ε₂ of the transitions between bands has a local peak of 71 at 0.7 eV. For light polarised across c, the ε₂ of the transitions between bands is already over 1 at 0.3 eV, the lowest energy that is looked at, so no onset is given. A clear window, in which it stays under 1 just above the plasmon, is looked for only where the plasmon lies under 5 eV.", "The absorption of a small sphere of it in water has no strong, clear peak between 0.5 and 5 eV, but rises to 41 μm² per μm³ by 5 eV. The sphere's plasmon needs ε₁ near −3.5 and a small ε₂.", "From 1.04 eV to 1.75 eV, ε₁ is negative for one polarisation and positive for another, and that is the widest of several such stretches. But to count as hyperbolic it has to be larger in size than ε₂ in both, and no such range is 0.05 eV wide. Within that stretch it comes nearest at 1.20 eV, where ε is 12 + 26i across c and −21 + 31i along c.", "The remaining notes are on the crystal's structure and ground state.", "Another structure of this formula, a measured one (COD 4307746) in space group P6_3/mmc too but with its atoms arranged differently, lies 73 meV per atom below the crystal."]}, "run_times": {"this_property": ["r²SCAN single point with independent-particle optics (16 atoms, 392 k-points, 105 empty bands): 36 min on 4 vCPUs (AMD EPYC)."]}}